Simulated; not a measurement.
{"what": "Modifying a surface, as before an etch: added HCl, on bare tetragonal SrTiO₃(001), TiO₂-ended", "coverage": "1 HCl molecule in the cell, which is 0.8 per nm², or 1/4 for each (1×1) cell of the unreconstructed face (a tetragonal cell, with twice the cubic one's area)", "series": "The coverage changes, through 1, 3, 6, 9, 12 and 18 in the cell.", "method": "Plane-wave PAW DFT in our DFT code, with a smooth cutoff centred on 570 eV, a Γ-centred 2×2 mesh, a dipole correction, and Gaussian smearing of 0.02 eV, extrapolated to zero. Slabs and gases were relaxed in r²SCAN+rVV10. RPBE, rev-vdW-DF2 and HSE06 are single points on the r²SCAN+rVV10 structures and lattice, and of those only rev-vdW-DF2 has dispersion. The cell keeps the untreated lattice, so a modified layer can be strained. Energies have no zero-point, thermal or spin–orbit terms, and none is a barrier. Each slab's energy had a search for lower electronic states, spin-polarised ones included (a lighter one in HSE06). Each gas is the lowest of a few shapes, in each functional's own lowest spin, which needn't be the measured ground state.", "starting_surface": "Sr₁₆Ti₂₄O₆₄, over 121.1 Å². The slab was cut from the bulk crystal, with 5 planes, of which the lowest 2 are held. Its back is bare and relaxed. This slab is the plain cut of the crystal's low-temperature form, and leaves out any reconstruction of the real face.", "search": "Basin hopping with short anneals, on the learned potentials PET-MAD-XS and PET-MAD-S (1.6), which have no spin, tried 4,438 structures, with the added atoms on the surface, in its bonds and beneath it. The lowest structures with other added elements were also tried here, first on a learned potential. The surface's own atoms could move, but none was added or lost. A structure didn't count if a molecule had come off (but for a hydride that hydrogen bonds hold), if two like added atoms had bonded, if one lay among the held atoms, or if it stood over 6 Å above the starting top. DFT calculated 9 of them and relaxed 8, with PET-MAD-S choosing the optimiser's steps. The lowest in this cell needn't be the real surface's form, nor one that it can reach.", "known_errors": "This surface's values haven't been checked against measurements. On elemental metals, r²SCAN+rVV10 overbound 14 measured adatoms by a mean 12% of their bonds (0.41 eV), and RPBE erred by 5%. Against nine measured enthalpies of reactions among main-group gases, the bare electronic energies were off by a mean 2% (0.16 eV) in r²SCAN+rVV10, 8% in RPBE, 5% in rev-vdW-DF2 and 2% in HSE06. Against four of tungsten's fluorides, which also lack spin–orbit coupling, r²SCAN+rVV10 overbound by a mean 7% (0.9 eV). Removal energies haven't been checked against measurements, and aren't etch rates. They can jump by several eV between coverages, with how well the hole heals. Of about 1,600 whose remaining atoms another calculation also reached, a fifth were over 10% lower with the rest in its lowest known form. RPBE's removal energies can be far below the others'. In one test each on Si, TiN and HfO₂, relaxing the slabs in RPBE at its own volume raised them by 1, 5 and 19% (up to 0.65 eV), which closed under a fifth of that difference. A second search, twice as hard and from another seed, ended over 0.05 eV a cell above or below the first in 3 of 78 plain overlayers, and in 33 of 76 rebuilt layers. Those 33 differed by a median 3% of the mean reaction energy (0.04 eV), and four by over 10%. On the same structures and one k-point, VASP differed from our DFT code by a mean 0.7% in both 173 reaction energies (0.01 eV) and 100 removal energies (0.03 eV).", "lowest_structure_in_r²SCAN+rVV10": "The added atoms lie on the surface, and break none of its back bonds. Still whole: 0 of the 1 HCl.", "reaction_energies_eV (negative is downhill)": [{"reaction": "HCl(g) → HCl(surface, split or whole)", "mean_from_the_starting_surface": {"r²SCAN+rVV10": -1.94, "RPBE": -1.38, "rev-vdW-DF2": -1.73, "HSE06": -1.74}, "methods_on_its_sign": "they agree"}], "the_modified_layer": {"about": "All in r²SCAN+rVV10, as means over each group. For the surface's own atoms, two numbers are the values before and after the modification. Bonds are judged by distance. A back bond joins two of the starting surface's atoms, other than H and terminal groups, and counts as broken once it's 25% longer or another atom has gone into it. ICOHP (more negative for a stronger covalent bond, and not a bond energy) and the bond order ICOBI come from our DFT code's own, still provisional projection, and compare only between bonds of the same elements. Bader's charges are left out where their basins are in doubt. Löwdin's depend on the projection, and show only trends. An H on an anion can lie near enough to Sr to count as bonded to it, here and in the removals, which is only a contact.", "added_atoms": [{"atoms": "1 Cl, bonded to 1 Ti", "height_over_those_Å": 2.25, "Bader_charge_e": -0.61, "Löwdin_charge_e": -0.38, "Cl–Ti": {"length_Å": 2.253, "ICOHP_eV": -4.5, "ICOBI": 0.9}}, {"atoms": "1 H, bonded to 1 O", "height_over_those_Å": 0.33, "Bader_charge_e": 0.59, "Löwdin_charge_e": 0.39, "H–O": {"length_Å": 0.969, "ICOHP_eV": -9.45, "ICOBI": 0.78}}], "lowest_and_highest_added_atom_over_the_starting_top_Å": [0.76, 2.44], "mean_distance_to_the_nearest_like_added_atom_Å": {"Cl": 11.0, "H": 11.0}, "the_surface's_atoms": [{"atoms": "1 O, bonded to 1 H of the added atoms", "rise_Å": 0.44, "Bader_charge_e": [-1.25, -1.3], "change_of_Löwdin_charge_e": 0.03, "back_bonds_an_atom": {"before": 4.0, "kept": 4.0}, "kept_back_bonds": {"to": "Sr, Ti", "length_Å": [2.309, 2.606], "ICOHP_eV": [-2.64, -1.51], "ICOBI": [0.407, 0.209]}}, {"atoms": "1 Ti, bonded to 1 Cl of the added atoms", "rise_Å": 0.28, "Bader_charge_e": [2.29, 2.31], "change_of_Löwdin_charge_e": -0.02, "back_bonds_an_atom": {"before": 5.0, "kept": 5.0}, "kept_back_bonds": {"to": "O", "length_Å": [1.929, 2.015], "ICOHP_eV": [-4.84, -3.96], "ICOBI": [0.776, 0.608]}}], "broken_back_bonds_in_the_cell": 0}, "levels_eV": {"about": "The edges are the highest filled and lowest empty levels on the mesh, from the vacuum over the top face. The whole slab's are often states of its untreated back, so the upper half's take only levels with a third or more of their weight above about the starting slab's middle, and can jump by 1 eV or more as a level crosses that share. They are a thin slab's, which may be surface states, and aren't the bulk's ionisation energy or electron affinity.", "edges": {"r²SCAN+rVV10": {"before": {"whole_slab": [-5.5, -3.78], "upper_half": [-5.5, -3.78]}, "after": {"whole_slab": [-6.1, -4.39], "upper_half": [-6.37, -4.39]}}, "HSE06": {"before": {"whole_slab": [-6.16, -3.3], "upper_half": [-6.16, -3.3]}, "after": {"whole_slab": [-6.79, -3.94], "upper_half": [-7.05, -3.94]}}}, "rise_of_the_vacuum_level_over_the_held_atoms'_potential": {"r²SCAN+rVV10": 0.59, "RPBE": 0.6, "rev-vdW-DF2": 0.54, "HSE06": 0.62}}, "other_structures": {"others_that_r²SCAN+rVV10_relaxed_to_within_0.01_to_0.2_eV_a_cell": 4, "some_with_other_sites_or_bonds (which needn't be the next lowest)": [{"r²SCAN+rVV10_energy_above_this_one_eV_a_cell": 0.35, "added_atoms": "1 Cl bonded to 2 Ti; 1 H bonded to 1 O. Broken bonds of the surface's own: 4. New ones: 1."}]}, "structure": {"about": "Relaxed in r²SCAN+rVV10, in Cartesian Å, and without its 40 deepest atoms.", "cell": [[11.005, 0.0, 0.0], [0.0, 11.005, 0.0], [0.0, 0.0, 27.0]], "added": ["Cl 2.81 2.76 12.23", "H 7.67 10.44 10.55"], "others": ["O 7.02 9.80 10.22", "Ti 2.64 2.72 9.98", "O 9.64 9.67 9.81", "O 6.88 1.43 9.81", "O 1.36 6.93 9.78", "O 1.40 9.70 9.78", "O 6.85 7.01 9.78", "O 9.62 1.41 9.77", "O 6.90 4.21 9.77", "O 9.66 4.17 9.77", "O 4.10 6.90 9.76", "O 4.21 9.63 9.76", "O 9.61 6.90 9.74", "O 1.37 1.43 9.72", "O 1.39 4.17 9.72", "Ti 8.27 8.13 9.71", "Ti 5.36 0.04 9.70", "Ti 11.00 10.92 9.70", "Ti 8.24 2.67 9.69", "Ti 2.74 8.15 9.69", "Ti 5.48 5.41 9.69", "O 4.17 4.16 9.68", "Ti 10.99 5.42 9.68", "O 4.12 1.37 9.66", "Sr 0.03 2.70 7.94", "Sr 5.46 2.73 7.93", "Sr 2.71 0.00 7.93", "Sr 2.75 5.42 7.93", "Sr 0.01 8.22 7.92", "Sr 8.23 5.45 7.91", "Sr 5.47 8.21 7.89", "O 5.63 10.94 7.88", "O 8.18 8.37 7.88", "Sr 8.27 10.99 7.86", "O 8.24 2.77 7.85", "O 10.99 11.00 7.85", "O 2.73 8.27 7.85", "O 11.00 5.53 7.84", "O 5.54 5.56 7.83", "O 2.73 2.78 7.82", "Ti 2.75 2.68 5.98", "O 9.72 7.02 5.93", "O 4.24 1.48 5.93", "O 4.03 9.76 5.93", "O 9.72 1.51 5.91", "O 4.03 4.26 5.90", "O 9.52 4.27 5.90", "O 4.22 7.01 5.89", "O 9.52 9.77 5.89", "Ti 5.48 10.93 5.89", "O 6.78 4.06 5.89", "Ti 2.75 8.17 5.89", "Ti 5.49 5.42 5.89", "Ti 8.25 8.20 5.89", "O 1.27 9.56 5.89", "Ti 8.25 2.68 5.89", "Ti 10.99 5.42 5.89", "O 1.46 1.29 5.89", "O 1.26 4.07 5.89", "O 6.98 6.82 5.89", "O 6.98 1.31 5.88", "Ti 0.00 10.93 5.88", "O 1.47 6.81 5.88", "O 6.78 9.56 5.85"]}, "run_times": ["r²SCAN+rVV10 relaxation of the starting surface in our DFT code, with other functionals' single points (104 atoms): 1,175 s on 16 vCPUs (Intel Xeon).", "r²SCAN+rVV10 relaxations of a gas in our DFT code, with other functionals' single points (2 atoms): 291 s on 8 vCPUs (AMD EPYC).", "relaxations with the treatment undone, on the learned potential PET-MAD-S (1.6): 36 s on 16 vCPUs (AMD EPYC 9755).", "HSE06 single points in our DFT code, from r²SCAN+rVV10's states, 2 runs (104 to 106 atoms): 47 to 51 s each on one H100.", "basin hopping on the learned potentials PET-MAD-XS and PET-MAD-S (1.6), 2 runs (106 atoms): 1,080 to 1,266 s each on 16 vCPUs (AMD EPYC, Intel Xeon).", "r²SCAN+rVV10 relaxations of a coverage's candidates in our DFT code, with other functionals' single points (106 atoms): 2,558 s on 16 vCPUs (AMD EPYC).", "relaxations with a learned potential, and not DFT, 2 runs (106 atoms): 1 to 2 s each on one shared H100.", "a look for atoms to remove, on the learned potential PET-MAD-S (1.6): 1 s on 16 vCPUs (AMD EPYC 9755)."]}